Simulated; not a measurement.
{"formula": "Pd2PtAs", "space_group": "Cmcm", "property": "optical response and colour of a metal", "method": {"name": "r²SCAN", "program": "dft", "known_error": "In our tests on 21 metals, its reflectance near 633 nm missed the measured one by 4 percentage points in the median, but by 19 to 28 in copper, TiN and AuAl₂, and in an earlier test by 38 in VN."}, "notes": ["The spectrum is that of independent particles, without local fields or spin–orbit coupling. The free electrons' damping isn't calculated, but taken as 0.1 eV. The transitions between bands are smeared by 0.1 eV, and their lifetimes, which would smooth peaks and dips, are left out.", "A reflectance is a flat surface's at normal incidence, and the colour is that of its mirror reflection in daylight. They and ε are means over polarisations. The film is free-standing and has that mean ε, and the sunlight is AM1.5G. The sphere is far smaller than the wavelength, and a value for a range is a mean over photon energy. The dip is the lowest clear local minimum from 390 to 750 nm, and its place is only rough.", "The lowest plasmon is taken as the first energy at which ε₁ rises through zero with an ε₂ under 2, or under 5 if that zero is sharp."], "structure": {"cell": {"a": 3.824, "b": 8.394, "c": 7.759}, "sites": [["Pd", "8f", 0, 0.1465, 0.0656], ["Pt", "4c", 0, 0.4572, 0.25], ["As", "4c", 0, 0.7633, 0.25]], "relaxed_in": "r²SCAN", "starting_structure": "a calculated one from the Alexandria database"}, "values": {"unscreened_plasma_energy_of_free_electrons_eV": 4.67, "least_unscreened_plasma_energy_over_polarisations_eV": 3.9, "polarisation_of_plasmon_and_onset": "along b", "lowest_plasmon_eV": null, "interband_onset_eV": null, "reflectance_percent": {"450 nm": 46, "550 nm": 54, "633 nm": 57, "650 nm": 57}, "permittivity_at_633_nm": {"ε1": -3.5, "ε2": 19}, "dip_in_reflectance": {"wavelength_nm": 400, "reflectance_percent": 44}, "interband_ε2": {"0.5 eV": 43, "0.75 eV": 41, "1 eV": 40, "1.25 eV": 29, "1.5 eV": 25, "2 eV": 19, "3 eV": 12, "5 eV": 8.0}, "plasmonic_quality_−ε1/ε2_at_633_nm": 0.18, "colour_CIELAB": {"L*": 78, "a*": 1, "b*": 7, "C*": 7}, "sunlight_absorbed_by_an_opaque_piece_percent": 41, "daylight_through_a_10_nm_film_percent": 28, "width_of_hyperbolic_range_eV": 0.0, "absorption_of_a_small_sphere_in_water_um2_per_um3": {"400 to 700 nm": 18, "700 to 1350 nm": 5.1}, "mean_interband_ε2_from_800_to_2500_nm": 36}, "ground_state": {"method": "r²SCAN", "program": "dft", "energy_above_hull_meV_per_atom": 65, "magnetic_order": "none"}, "notes_on_the_results": {"notes": ["The free electrons' plasma energy is 4.67 eV (4.3 along a, 5.6 along b and 3.9 along c). The plasmon is given for light polarised along b, where the crystal conducts best. That polarisation's ε₁ first rises through zero at 2.28 eV, but with an ε₂ of 12 that is too damped to count as a plasmon. That polarisation has no plasmon up to 24 eV.", "For light polarised along b, the ε₂ of the transitions between bands is already over 1 at 0.3 eV, the lowest energy that is looked at, so no onset is given.", "At 633 nm, depending on the polarisation, it reflects 55% along a, 53% along b and 62% along c, a contrast of 9 points.", "The absorption of a small sphere of it in water has no strong, clear peak between 0.5 and 5 eV, but rises to 59 μm² per μm³ by 5 eV. The sphere's plasmon needs ε₁ near −3.5 and a small ε₂.", "From 3.23 eV to 4.26 eV, ε₁ is negative for one polarisation and positive for another, and that is the widest of several such stretches. But to count as hyperbolic it has to be larger in size than ε₂ in both, and no such range is 0.05 eV wide. Within that stretch it comes nearest at 3.76 eV, where ε is −3.4 + 9.0i along a, 2.3 + 11i along b and −2.2 + 9.3i along c."]}, "run_times": {"this_property": ["r²SCAN single point with independent-particle optics (8 atoms, 540 k-points, 270-point k-mesh for the optics, 140 bands, k·p interpolation between the k-points): 3.1 min on 4 vCPUs (Intel Xeon)."]}}